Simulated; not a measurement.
{"formula": "Mn7C3", "space_group": "Pnma", "property": "Bader charges", "method": {"name": "r²SCAN, with Bader's analysis of the density", "program": "our DFT code", "known_error": "In our tests on over 100 crystals, our DFT code's and VASP's mean charges of an element differed by 0.01 e in the median, and by about 0.3 e at most, in perchlorates, where our DFT code's match a calculation with all the electrons."}, "notes": ["Sites are numbered by element in the order of the structure's list, and are given only where an element's atoms differ by 0.05 e or more.", "A Bader charge is not an oxidation state: in a salt it's usually smaller, and in an alloy it also counts how the atoms share the space.", "Our own script averages the atoms' charges, and gives any maximum of the density on a bond between two like atoms of a non-metal or metalloid to those atoms.", "Electrons between the atoms, as in an electride, count as an atom's unless the density has a maximum there.", "The remaining notes are on the crystal's structure and ground state.", "r²SCAN can give a metal moments that are too large, or that the real one lacks, and can choose the wrong order.", "r²SCAN's large moments on Mn made several metals' volumes over 5% too large in our tests."], "caution": "The crystal's structure or ground state is in some doubt; see the notes after the results.", "values": {"mean_charges_e": {"Mn": 0.67, "C": -1.56}, "charges_of_unlike_sites_e": {"Mn1": 0.67, "Mn2": 0.6, "Mn3": 0.59, "Mn4": 0.7, "Mn5": 0.71}, "mean_basin_volumes_Å3": {"Mn": 10.2, "C": 10.3}}, "structure": {"cell": {"a": 4.76, "b": 7.096, "c": 12.116}, "sites": [["Mn", "4c", 0.0843, 0.25, 0.1271], ["Mn", "4c", 0.2825, 0.25, 0.6943], ["Mn", "4c", 0.2703, 0.25, 0.9117], ["Mn", "8d", 0.0659, 0.0643, 0.307], ["Mn", "8d", 0.2505, 0.564, 0.0155], ["C", "4c", 0.468, 0.25, 0.0623], ["C", "8d", 0.0475, 0.0262, 0.86]], "relaxed_in": "r²SCAN", "starting_structure": "a measured one from the Crystallography Open Database"}, "ground_state": {"method": "r²SCAN", "program": "our DFT code", "energy_above_hull_meV_per_atom": 86, "magnetic_order": "antiferromagnetic"}, "notes_on_the_results": {"notes": ["The remaining notes are on the crystal's structure and ground state.", "Its volume ends 8% larger than in the measured structure from which it began, which is beyond the usual error."]}, "run_times": {"this_property": ["Our DFT code, r²SCAN single point with Bader charges (40 atoms, 210 k-points, spin-polarised): 5.8 min on 16 vCPUs (AMD EPYC)."]}}